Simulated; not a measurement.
{"formula": "BaIrIn2", "space_group": "Cmcm", "property": "optical response and colour of a metal", "method": {"name": "r²SCAN", "program": "dft", "known_error": "In our tests on 21 metals, its reflectance near 633 nm missed the measured one by 4 percentage points in the median, but by 19 to 28 in copper, TiN and AuAl₂, and in an earlier test by 38 in VN."}, "notes": ["The spectrum is that of independent particles, without local fields or spin–orbit coupling. The free electrons' damping isn't calculated, but taken as 0.1 eV. The transitions between bands are smeared by 0.1 eV, and their lifetimes, which would smooth peaks and dips, are left out.", "A reflectance is a flat surface's at normal incidence, and the colour is that of its mirror reflection in daylight. They and ε are means over polarisations. The film is free-standing and has that mean ε, and the sunlight is AM1.5G. The sphere is far smaller than the wavelength, and a value for a range is a mean over photon energy. The dip is the lowest clear local minimum from 390 to 750 nm, and its place is only rough.", "The lowest plasmon is taken as the first energy at which ε₁ rises through zero with an ε₂ under 2, or under 5 if that zero is sharp. The strongest peak of energy loss can lie far higher. Over 8 eV ε₁ often grazes zero, so the plasmon can be many eV wide, and another zero could have counted. Its energy hasn't been tested against measurement."], "values": {"unscreened_plasma_energy_of_free_electrons_eV": 3.65, "least_unscreened_plasma_energy_over_polarisations_eV": 2.56, "polarisation_of_plasmon_and_onset": "along a", "lowest_plasmon_eV": 10.97, "interband_onset_eV": null, "reflectance_percent": {"450 nm": 44, "550 nm": 49, "633 nm": 54, "650 nm": 55}, "permittivity_at_633_nm": {"ε1": -3.4, "ε2": 14}, "dip_in_reflectance": {"wavelength_nm": 470, "reflectance_percent": 44}, "interband_ε2": {"0.5 eV": 36, "0.75 eV": 35, "1 eV": 35, "1.25 eV": 23, "1.5 eV": 21, "2 eV": 14, "3 eV": 11, "5 eV": 5.5}, "plasmonic_quality_−ε1/ε2_at_633_nm": 0.24, "colour_CIELAB": {"L*": 75, "a*": 3, "b*": 5, "C*": 6}, "sunlight_absorbed_by_an_opaque_piece_percent": 44, "daylight_through_a_10_nm_film_percent": 34, "width_of_hyperbolic_range_eV": 0.0, "absorption_of_a_small_sphere_in_water_um2_per_um3": {"400 to 700 nm": 20, "700 to 1350 nm": 6.2}, "mean_interband_ε2_from_800_to_2500_nm": 30}, "structure": {"cell": {"a": 4.48, "b": 11.663, "c": 8.067}, "sites": [["Ba", "4c", 0, 0.0513, 0.25], ["Ir", "4c", 0, 0.7824, 0.25], ["In", "8f", 0, 0.3322, 0.0558]], "relaxed_in": "r²SCAN", "starting_structure": "a measured one from the Crystallography Open Database"}, "ground_state": {"method": "r²SCAN", "program": "dft", "energy_above_hull_meV_per_atom": 0, "magnetic_order": "none"}, "notes_on_the_results": {"notes": ["The free electrons' plasma energy is 3.65 eV (4.2 along a, 2.6 along b and 4.0 along c). The plasmon is given for light polarised along a, where the crystal conducts best. That polarisation's ε₁ first rises through zero at 0.72 eV, but with an ε₂ of 32 that is too damped to count as a plasmon. The lowest zero that is sharp, or has little loss, is the plasmon at 10.97 eV.", "For light polarised along a, the ε₂ of the transitions between bands is already over 1 at 0.3 eV, the lowest energy that is looked at, so no onset is given. A clear window, in which it stays under 1 just above the plasmon, is looked for only where the plasmon lies under 5 eV.", "At 633 nm, by axis, ε is −8.2 + 17i along a, 2.7 + 15i along b and −4.8 + 11i along c. Depending on the polarisation, it reflects 62% along a, 46% along b and 55% along c, a contrast of 16 points.", "The absorption of a small sphere of it in water has no strong, clear peak between 0.5 and 5 eV, but rises to 74 μm² per μm³ by 5 eV. The sphere's plasmon needs ε₁ near −3.5 and a small ε₂.", "From 5.44 eV to 7.01 eV, ε₁ is negative for one polarisation and positive for another, and that is the widest of several such stretches. But to count as hyperbolic it has to be larger in size than ε₂ in both, and no such range is 0.05 eV wide. Within that stretch it comes nearest at 6.64 eV, where ε is −2.2 + 4.8i along a, 0.88 + 4.8i along b and −2.1 + 3.9i along c."]}, "run_times": {"this_property": ["r²SCAN single point with independent-particle optics (8 atoms, 288 k-points, 79 empty bands): 60 min on 4 vCPUs (Intel Xeon)."]}}